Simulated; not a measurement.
{"material": "amorphous SiO₂/largely crystalline HfO₂ with an oxide layer of 50% Dy and 50% Zr, at 10.9×10¹⁴ cations/cm²", "family": "thinner and thicker dipole layers between amorphous silica and largely crystalline hafnia", "design": {"dopant": "Dy", "codopant": "Zr", "share": 50, "cations": 12}, "added_cations_1e14_per_cm2": {"Dy": 5.44, "Zr": 5.44}, "method": "Learned potentials made this structure. NEP89 quenched the two films, and PET-MAD relaxed them, and then, with every mass set to 25 u, melted the middle of the stack at 5000 K, held it at 3200 K for 4.5 ps, cooled it to 1400 K in 9 ps and then to 100 K, and relaxed it. r²SCAN in our DFT code at 500 eV (PAW, Γ point, dipole correction) then relaxed it for up to 12 steps, towards 0.12 eV/Å. Atoms tagged 0 stayed where the potentials put them, and those tagged 2 moved as one body. The undoped stacks' and crystalline oxides' values were calculated beforehand in our DFT code, with the same PAW files. A threshold shift is the vacuum step of a blank, which is the same stack with a layer of HfO₂, less this stack's. The learned potential is poor for open 4f shells, so it melted Y in place of Dy, and only the DFT relaxation tells the two apart. There Dy is trivalent, with its 4f electrons held in the core, so their levels are left out of the gap. The blank's layer has as many cations as this one. What HSE06 adds to the blank is taken from a blank with eight. No cell was tested for whether bonds still join the silica to the hafnia.", "check_against_measurements": "At this dose the method failed its check. With La, Al and Y, mean shifts from the blank were 0.37 V off, where predicting no shift gives 0.29, though the three came out in the measured order. From the stack with no layer, which wasn't the check's zero, they were 0.20 V off. The measured values were interpolated or scaled from other doses, and the other elements and quantities are unchecked at this one. Measured with Dy alone, in other stacks: about −0.25 V from a 1 nm cap, of which an unknown share reached the interface (Van Elshocht et al., Journal of Vacuum Science and Technology B 27, 209, 2009). No measured shift was compared for Zr.", "limits": "There is no silicon channel, gate metal or fixed charge, and the layer was put at the interface by hand. The potentials have no explicit long-range electrostatics. PET-MAD's energies favour large dipoles more than r²SCAN's do, so it probably exaggerates differences between layers. The slab's free faces can set its gap. The melt's height is fixed by an assumed volume for each oxide, which the added thickness mostly repeats.", "note": "This is one small glass. Its step scatters from glass to glass by 0.6 to 1.2 V, depending on the layer, so only the mean of many is a prediction. A state's shares are as our DFT code divides it among the atoms, and another division would give other shares.", "caution": "Some of these results are doubtful; see the notes after them.", "zero_of_the_shifts": "The blank only adds HfO₂ to HfO₂, which should shift nothing, yet its vacuum step lies 0.41 ± 0.05 V from that of the stack with no layer, for an unknown cause. So the zero of these shifts is unsure by about that much, and those from the blank were mostly more negative than the measured ones. This layer's mean shift is negative from the blank and positive from the stack with no layer, so the calculation doesn't show which way it moves a threshold.", "threshold_shift_of_all_cells_V": {"mean": -0.297, "standard_error": 0.068, "cells": 128, "mean_from_the_stack_with_no_layer": 0.113}, "r2SCAN": {"vacuum_step_hafnia_less_silica_eV": -1.106, "slab_gap_eV": 3.625, "highest_filled_state_shares": {"O": 0.96, "Si": 0.03, "Hf": 0.0, "Dy": 0.01, "Zr": 0.01}, "lowest_empty_state_shares": {"O": 0.36, "Si": 0.0, "Hf": 0.2, "Dy": 0.02, "Zr": 0.41}, "threshold_shift_V": -0.784, "largest_force_left_eV_per_angstrom": 0.093, "dopants": {"Dy": {"effective_coordination_number": 5.45, "oxygen_bond_angstrom": 2.305, "share_of_its_oxygens_on_Si": 0.39, "share_of_its_oxygens_on_Hf": 0.42}, "Zr": {"effective_coordination_number": 5.23, "oxygen_bond_angstrom": 2.082, "share_of_its_oxygens_on_Si": 0.33, "share_of_its_oxygens_on_Hf": 0.41}}, "Si_O_Si_bridges": 41, "oxygens_on_one_Si": 14, "O_O_bonds": 0}, "structure_from_the_learned_potentials": {"cell_angstrom": [10.5, 10.5, 30.0], "elements": "O Si O O O O O O Si Si O O O Si O O O Si O O Si O O O Si Si O Si Si Si Si O O O O O O Si Si O Si O Si O O O O O Si Si O O O Si O O O Si O O Si O Si O O Si Si O O O O O Hf O O O Hf O O O O O O O O O Hf O Hf O O O O O O O Hf O O O O O Hf O Hf O O O Hf O Hf Hf Hf O O O Hf O Hf Hf O O O Hf Hf O Hf O Hf O O Hf O O O Hf O Hf Hf Hf O Hf O O O Dy Dy O O O Zr Dy Dy O Zr O O Zr Dy O O O O O Zr Dy O O O O O O Zr O Zr O O", "tags": "110000110001111101010001101100011000100010010101110001001001010101101000212111222211222212122122111221111212222212121111211221222122111112122111111111111111111111111111111111111", "positions_angstrom": [[1.121, 0.794, 12.73], [0.913, 1.01, 9.131], [7.84, 9.416, 5.478], [8.157, 5.403, 7.268], [1.144, 0.239, 5.725], [3.814, 4.537, 5.466], [7.135, 8.913, 10.133], [6.628, 0.889, 9.586], [5.002, 1.686, 6.001], [2.759, 5.348, 6.428], [5.724, 2.92, 5.255], [3.371, 9.574, 12.022], [4.573, 9.65, 9.667], [3.165, 9.383, 10.392], [6.763, 5.108, 11.616], [5.042, 7.191, 12.032], [7.448, 3.324, 8.776], [8.312, 5.362, 11.174], [1.737, 1.59, 7.847], [2.253, 8.065, 10.403], [8.158, 5.497, 5.64], [0.932, 2.723, 5.527], [3.029, 6.828, 5.847], [8.964, 5.064, 9.71], [9.37, 4.428, 13.751], [9.995, 9.21, 8.531], [9.797, 8.724, 10.089], [1.532, 2.07, 11.744], [6.322, 9.556, 6.044], [4.019, 7.942, 6.462], [8.679, 4.283, 8.318], [5.294, 5.826, 9.777], [8.512, 6.952, 11.434], [1.177, 5.092, 6.327], [6.14, 9.698, 7.662], [0.122, 8.522, 5.482], [0.439, 8.155, 16.722], [4.744, 5.787, 8.324], [5.435, 4.437, 5.709], [9.903, 0.354, 8.58], [5.296, 5.773, 11.377], [5.652, 0.36, 5.384], [0.051, 3.935, 6.105], [4.148, 4.65, 11.837], [9.838, 3.474, 7.5], [5.167, 3.007, 9.986], [8.956, 8.503, 7.518], [1.948, 10.495, 9.942], [3.494, 0.092, 15.72], [6.184, 2.309, 8.929], [4.578, 7.365, 7.899], [5.369, 8.294, 5.63], [9.338, 4.465, 5.151], [8.434, 8.52, 11.034], [8.583, 6.984, 5.24], [2.973, 9.179, 6.372], [0.641, 2.078, 10.344], [1.333, 9.26, 6.329], [5.412, 1.902, 7.546], [3.099, 2.191, 11.306], [9.041, 8.372, 5.896], [1.804, 6.107, 15.844], [1.845, 1.586, 6.227], [0.113, 5.516, 13.897], [5.596, 4.886, 7.271], [4.459, 3.034, 11.442], [6.124, 9.877, 9.268], [3.397, 1.702, 5.818], [1.307, 3.264, 12.811], [3.217, 5.222, 8.011], [0.969, 8.95, 7.886], [6.674, 5.241, 5.011], [6.476, 7.701, 24.563], [10.086, 0.502, 18.698], [10.432, 5.963, 24.936], [2.603, 5.69, 18.216], [10.418, 7.603, 20.841], [1.735, 1.139, 20.132], [2.374, 9.459, 24.984], [5.179, 9.45, 24.933], [2.693, 4.203, 23.16], [10.473, 4.214, 22.973], [9.295, 9.404, 21.344], [3.956, 5.722, 21.239], [2.375, 5.953, 24.978], [7.948, 0.704, 23.172], [6.474, 0.702, 24.56], [7.62, 9.455, 24.99], [4.984, 2.576, 17.754], [10.479, 0.706, 22.976], [2.037, 3.568, 15.195], [10.424, 2.466, 24.927], [2.698, 0.704, 23.168], [5.424, 3.256, 15.904], [5.229, 7.696, 22.975], [7.951, 7.708, 23.179], [1.524, 4.347, 16.975], [9.603, 2.354, 21.242], [2.2, 7.56, 13.393], [5.222, 4.2, 22.967], [2.368, 2.458, 24.978], [10.109, 5.117, 16.917], [5.553, 1.075, 20.991], [4.759, 4.062, 19.179], [10.383, 0.506, 20.788], [10.481, 7.72, 22.984], [8.695, 4.398, 19.186], [7.945, 4.21, 23.167], [3.813, 5.953, 23.45], [7.616, 2.455, 24.978], [9.063, 5.958, 23.463], [1.225, 4.207, 24.556], [5.497, 1.847, 14.483], [5.228, 0.697, 22.972], [4.545, 0.872, 19.212], [5.178, 5.946, 24.928], [5.43, 8.004, 20.485], [4.149, 9.528, 21.396], [2.73, 4.781, 19.915], [10.079, 4.253, 20.642], [5.174, 2.454, 24.925], [7.296, 5.606, 17.199], [6.471, 7.921, 18.694], [1.231, 7.708, 24.566], [1.225, 0.707, 24.561], [4.013, 0.521, 14.237], [3.814, 9.454, 23.455], [7.62, 5.952, 24.987], [9.058, 2.459, 23.453], [9.141, 5.988, 21.333], [10.43, 9.466, 24.947], [3.809, 2.454, 23.449], [6.904, 1.976, 17.914], [1.246, 9.134, 20.643], [1.125, 5.848, 20.651], [1.475, 1.506, 18.107], [3.5, 8.964, 15.684], [6.471, 4.203, 24.555], [2.897, 9.938, 19.884], [9.067, 9.459, 23.467], [2.699, 7.706, 23.171], [5.657, 4.263, 20.964], [6.747, 2.605, 20.907], [4.129, 2.602, 21.374], [7.99, 9.702, 16.723], [6.639, 6.504, 15.24], [1.171, 8.934, 12.09], [6.447, 9.825, 20.345], [7.165, 0.915, 14.508], [2.895, 2.877, 17.718], [0.824, 1.971, 14.579], [2.465, 5.329, 13.827], [8.42, 3.598, 17.087], [2.064, 0.853, 15.961], [7.833, 6.377, 18.99], [4.473, 6.418, 14.544], [8.704, 9.33, 12.412], [9.913, 9.846, 16.975], [6.385, 10.159, 18.095], [9.596, 2.992, 14.461], [8.186, 5.061, 14.676], [1.052, 3.624, 19.332], [9.982, 0.092, 15.133], [5.379, 2.547, 12.659], [8.001, 9.622, 14.395], [2.56, 7.763, 17.274], [0.211, 2.535, 16.891], [2.087, 9.986, 18.016], [9.444, 7.56, 19.093], [8.649, 7.739, 15.076], [3.875, 8.238, 19.169], [6.487, 6.132, 20.568], [10.204, 6.583, 15.604], [6.21, 8.608, 14.347], [4.198, 8.235, 13.583], [4.741, 0.674, 16.637], [9.101, 4.376, 12.169]]}, "structure_after_r2SCAN": {"cell_angstrom": [10.5, 10.5, 30.0], "elements": "O Si O O O O O O Si Si O O O Si O O O Si O O Si O O O Si Si O Si Si Si Si O O O O O O Si Si O Si O Si O O O O O Si Si O O O Si O O O Si O O Si O Si O O Si Si O O O O O Hf O O O Hf O O O O O O O O O Hf O Hf O O O O O O O Hf O O O O O Hf O Hf O O O Hf O Hf Hf Hf O O O Hf O Hf Hf O O O Hf Hf O Hf O Hf O O Hf O O O Hf O Hf Hf Hf O Hf O O O Dy Dy O O O Zr Dy Dy O Zr O O Zr Dy O O O O O Zr Dy O O O O O O Zr O Zr O O", "tags": "110000110001111101010001101100011000100010010101110001001001010101101000212111222211222212122122111221111212222212121111211221222122111112122111111111111111111111111111111111111", "positions_angstrom": [[1.097, 0.785, 12.661], [0.905, 1.01, 9.118], [7.84, 9.416, 5.478], [8.157, 5.403, 7.268], [1.144, 0.239, 5.725], [3.814, 4.537, 5.466], [7.149, 8.932, 10.126], [6.617, 0.906, 9.593], [5.002, 1.686, 6.001], [2.759, 5.348, 6.428], [5.724, 2.92, 5.255], [3.357, 9.576, 11.985], [4.575, 9.665, 9.653], [3.16, 9.384, 10.361], [6.752, 5.092, 11.603], [5.052, 7.194, 11.965], [7.448, 3.324, 8.776], [8.291, 5.352, 11.139], [1.737, 1.59, 7.847], [2.256, 8.07, 10.348], [8.158, 5.497, 5.64], [0.932, 2.723, 5.527], [3.029, 6.828, 5.847], [8.958, 5.103, 9.678], [9.347, 4.421, 13.645], [9.995, 9.21, 8.531], [9.81, 8.694, 10.072], [1.5, 2.068, 11.695], [6.322, 9.556, 6.044], [4.019, 7.942, 6.462], [8.679, 4.283, 8.318], [5.353, 5.826, 9.746], [8.48, 6.94, 11.424], [1.177, 5.092, 6.327], [6.14, 9.698, 7.662], [0.122, 8.522, 5.482], [0.537, 8.174, 16.469], [4.744, 5.787, 8.324], [5.435, 4.437, 5.709], [9.903, 0.354, 8.58], [5.302, 5.77, 11.34], [5.652, 0.36, 5.384], [0.051, 3.935, 6.105], [4.115, 4.676, 11.763], [9.838, 3.474, 7.5], [5.112, 3.04, 9.898], [8.956, 8.503, 7.518], [1.944, 10.504, 9.927], [3.524, 0.229, 15.464], [6.179, 2.318, 8.916], [4.578, 7.365, 7.899], [5.369, 8.294, 5.63], [9.338, 4.465, 5.151], [8.444, 8.506, 11.016], [8.583, 6.984, 5.24], [2.973, 9.179, 6.372], [0.618, 2.093, 10.298], [1.333, 9.26, 6.329], [5.412, 1.902, 7.546], [3.073, 2.22, 11.282], [9.041, 8.372, 5.896], [1.814, 6.113, 15.666], [1.845, 1.586, 6.227], [0.086, 5.513, 13.747], [5.596, 4.886, 7.271], [4.433, 3.062, 11.365], [6.128, 9.891, 9.266], [3.397, 1.702, 5.818], [1.22, 3.267, 12.734], [3.217, 5.222, 8.011], [0.969, 8.95, 7.886], [6.674, 5.241, 5.011], [6.543, 7.763, 24.283], [10.118, 0.538, 18.486], [10.5, 6.025, 24.657], [2.683, 5.74, 18.008], [10.505, 7.667, 20.569], [1.794, 1.183, 19.882], [2.442, 9.521, 24.704], [5.246, 9.512, 24.653], [2.76, 4.265, 22.88], [10.541, 4.276, 22.693], [9.362, 9.456, 21.073], [4.035, 5.806, 20.972], [2.442, 6.015, 24.698], [8.016, 0.766, 22.892], [6.542, 0.764, 24.28], [7.688, 9.517, 24.71], [5.029, 2.667, 17.549], [10.547, 0.768, 22.696], [2.041, 3.596, 15.053], [10.492, 2.528, 24.647], [2.766, 0.766, 22.889], [5.542, 3.385, 15.73], [5.297, 7.758, 22.695], [8.019, 7.77, 22.899], [1.544, 4.4, 16.824], [9.671, 2.416, 20.989], [2.15, 7.573, 13.311], [5.289, 4.262, 22.687], [2.436, 2.52, 24.699], [10.12, 5.153, 16.748], [5.601, 1.137, 20.717], [4.857, 4.17, 18.921], [10.448, 0.561, 20.547], [10.549, 7.782, 22.704], [8.734, 4.432, 18.963], [8.013, 4.272, 22.887], [3.88, 6.015, 23.17], [7.683, 2.517, 24.698], [9.131, 6.02, 23.183], [1.292, 4.269, 24.276], [5.567, 1.936, 14.345], [5.295, 0.759, 22.692], [4.56, 0.928, 18.957], [5.245, 6.008, 24.649], [5.488, 8.037, 20.219], [4.208, 9.565, 21.121], [2.816, 4.809, 19.693], [10.143, 4.307, 20.384], [5.241, 2.516, 24.646], [7.327, 5.624, 17.038], [6.56, 7.951, 18.466], [1.298, 7.77, 24.287], [1.293, 0.769, 24.281], [3.982, 0.766, 14.012], [3.882, 9.516, 23.175], [7.688, 6.014, 24.708], [9.126, 2.521, 23.173], [9.2, 6.076, 21.027], [10.498, 9.528, 24.668], [3.876, 2.516, 23.169], [6.911, 1.988, 17.726], [1.327, 9.182, 20.424], [1.197, 5.909, 20.401], [1.513, 1.528, 17.862], [3.54, 9.107, 15.442], [6.538, 4.265, 24.275], [2.953, 9.978, 19.613], [9.135, 9.521, 23.187], [2.767, 7.768, 22.892], [5.754, 4.33, 20.704], [6.806, 2.657, 20.67], [4.179, 2.699, 21.076], [7.957, 9.711, 16.556], [6.64, 6.506, 15.131], [1.132, 8.966, 12.034], [6.489, 9.893, 20.079], [7.202, 0.955, 14.354], [2.942, 2.923, 17.55], [0.779, 2.001, 14.501], [2.414, 5.328, 13.672], [8.424, 3.619, 16.854], [2.099, 0.937, 15.799], [7.935, 6.435, 18.786], [4.43, 6.458, 14.495], [8.784, 9.314, 12.375], [9.891, 9.753, 16.899], [6.321, 10.189, 17.858], [9.531, 3.019, 14.429], [8.153, 5.084, 14.521], [1.094, 3.697, 19.084], [10.001, 0.098, 15.1], [5.436, 2.611, 12.518], [7.991, 9.645, 14.33], [2.644, 7.794, 16.992], [0.24, 2.587, 16.71], [2.086, 9.983, 17.781], [9.53, 7.696, 18.794], [8.647, 7.75, 14.99], [3.991, 8.337, 18.842], [6.571, 6.192, 20.342], [10.23, 6.611, 15.443], [6.201, 8.639, 14.24], [4.186, 8.23, 13.499], [4.783, 0.793, 16.371], [9.074, 4.306, 12.07]]}, "notes_on_the_results": {"known_limit": "Where our DFT code holds a lanthanide's 4f shell in the core, it uses pslibrary's PAW files with an added f projector. That projector was set by agreement with VASP, so a repeat in VASP isn't wholly independent. "}, "run_times": ["melt and quench of 2 cells with the learned potential PET-MAD, 64 runs (177 atoms): 2,281 to 5,021 s each on 4 vCPUs (AMD EPYC, Intel Xeon).", "r²SCAN relaxation in our DFT code, 128 runs (177 atoms): 111 to 1,542 s each on 16 vCPUs (AMD EPYC, Intel Xeon).", "HSE06 single point in our DFT code, 4 runs (177 atoms): 526 to 774 s each on 16 vCPUs (AMD EPYC)."]}